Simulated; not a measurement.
{"formula": "YAcGeO5", "space_group": "C2/c", "property": "refractive index and optical absorption", "method": {"name": "r²SCAN by independent particles, moved to HSE06's gap, without excitons, local fields, phonons or spin–orbit coupling", "program": "dft", "known_error": "In our tests on 54 crystals with direct gaps over 1.2 eV, it missed the refractive index measured below the gap by 3% on average, while Abbe numbers were about a quarter too high, and absorption near the edge was often only half the measured."}, "notes": ["The remaining notes are on the crystal's structure and ground state.", "The gap in r²SCAN is typically 20 to 30% too narrow, by our tests."], "values": {"refractive_index_at_long_wavelengths": 1.84, "electronic_permittivity": 3.4, "refractive_index_at_589_nm": 1.87, "refractive_index_at_589_nm_by_polarisation": {"at 3° from a": 1.83, "nearly perpendicular to the ab plane": 1.87, "along b": 1.91}, "birefringence_at_long_wavelengths": 0.075, "birefringence_at_589_nm": 0.079, "abbe_number": 48, "onset_of_direct_absorption_at_1_per_μm_eV": 5.3, "onset_above_band_gap_eV": 0.33, "onset_of_direct_absorption_at_10_per_μm_eV": 6.68, "direct_absorption_at_589_nm_per_μm": 0, "efficiency_of_an_ideal_solar_cell_0.5_μm_thick_by_direct_absorption_percent": 0.0}, "structure": {"cell": {"a": 7.076, "b": 9.787, "c": 7.548, "beta": 110.38}, "sites": [["Y", "4a", 0, 0, 0], ["Ac", "4e", 0, 0.3346, 0.25], ["Ge", "4e", 0, 0.6797, 0.25], ["O", "4e", 0, 0.0993, 0.25], ["O", "8f", 0.1146, 0.2145, 0.6266], ["O", "8f", 0.1644, 0.4304, 0.9209]], "relaxed_in": "r²SCAN", "starting_structure": "a calculated one from the Alexandria database"}, "ground_state": {"method": "r²SCAN", "program": "dft", "energy_above_hull_meV_per_atom": 39, "magnetic_order": "none"}, "notes_on_the_results": {"notes": ["Every transition is moved up by 1.03 eV, which makes the least direct gap 4.99 eV, as in HSE06. That is also its band gap, to within 0.02 eV.", "The transition across r²SCAN's least direct gap, at Γ, is weak: its Kane energy 2|p|²/m is 0.26 eV, as a mean over polarisations. The first transition at that point whose mean Kane energy is 1 eV or more lies 0.23 eV higher.", "Direct absorption that is under 1 per μm, but can still matter in a thick piece, begins at the least direct gap of 4.99 eV.", "Some polarisation reaches 1 per μm at 5.23 eV, and at 5.85 eV all of them do, a spread of 0.61 eV. The first polarisation lies along b and the last at 13° from c, 90° apart.", "Up to 12 eV, the mean ε₂, smoothed by 0.1 eV, has peaks of 4.6 at 8.8 eV and 4.1 at 11.1 eV.", "The onsets share the error of HSE06's gap. In our tests on crystals other than halides to which it gave 4 to 6 eV, HSE06 missed 14 measured band gaps by 0.4 eV on average, nearly always too narrow, and 28 edges of absorption by as much, either way."]}, "run_times": {"this_property": ["HSE06 single point with band energies (16 atoms, 3×3×3 k-mesh, bands at 5 k-points): 73 s on 16 vCPUs (Intel Xeon).", "r²SCAN single point with independent-particle optics, 2 runs (16 atoms, 84 k-points): 57 s (1 k-point for the optics, 64 empty bands) and 15 min (86 empty bands, k·p interpolation between the k-points) on 4 vCPUs (Intel Xeon).", "Together these used 84 vCPU-minutes."]}}